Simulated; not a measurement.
{"formula": "Li2CaZrF8", "space_group": "I-4", "property": "effective masses", "method": {"name": "r²SCAN without spin–orbit coupling or phonons, as the bare bands' conductivity masses, averaged over each edge's carriers at 300 K", "program": "The DFT code and BoltzTraP2 26.3.1"}, "notes": ["A carrier's mass is the harmonic mean over directions.", "The distance to the next band is the least at one k-point, among the states within 0.1 eV of the edge.", "A density-of-states mass gives the effective density of states at 300 K, and can lie under the conductivity mass where a band isn't parabolic.", "Values are capped at 50 mₑ. A heavier mass is only rough, and the interpolation's noise can make it far too light.", "Coordinates of k are in the reciprocal axes of the conventional cell.", "The remaining notes are on the crystal's structure and ground state.", "The gap of a halide in r²SCAN is typically 25 to 35% too narrow, by our tests."], "caution": "Some of these results are doubtful; see the notes after them.", "values": {"electron_mass_mₑ": "over 50", "electron_masses_by_direction_mₑ": {"in the ab plane": 49, "along c": "over 50"}, "electron_density_of_states_mass_mₑ": 32, "effective_density_of_conduction_states_at_300_K_per_cm3": 4.5e+21, "conduction_bottom_at": "zone-boundary point k = (0.5, 0.5, 0)", "distance_to_the_next_conduction_band_eV": 0.98, "hole_mass_mₑ": 10, "hole_masses_by_direction_mₑ": {"in the ab plane": 21, "along c": 4.9}, "hole_density_of_states_mass_mₑ": 21, "effective_density_of_valence_states_at_300_K_per_cm3": 2.4e+21, "valence_top_at": "near k = (0.09, 0.22, 1)", "distance_to_the_next_valence_band_eV": 0.0}, "structure": {"cell": {"a": 5.098, "c": 10.529}, "sites": [["Li", "2a", 0, 0, 0], ["Li", "2c", 0, 0.5, 0.25], ["Ca", "2b", 0, 0, 0.5], ["Zr", "2d", 0, 0.5, 0.75], ["F", "8g", 0.1478, 0.2864, 0.9114], ["F", "8g", 0.1831, 0.7849, 0.321]], "relaxed_in": "r²SCAN", "starting_structure": "a calculated one, made by putting other elements into a structure from the Materials Project or the Crystallography Open Database and relaxing it with the learned potential PET-OMat"}, "ground_state": {"method": "r²SCAN", "program": "dft", "energy_above_hull_meV_per_atom": 0, "magnetic_order": "none"}, "notes_on_the_results": {"notes": ["Electrons, whose edge lies at the zone-boundary point k = (0.5, 0.5, 0): 49.1 mₑ in the ab plane and 470 along c, with a harmonic mean of 70. Their density-of-states mass, with all bands and valleys, is 31.9 mₑ. At the edge's own wavevector, the next band lies 0.98 eV higher. Among the states within 0.1 eV of the edge, that vertical distance is no smaller."], "on_the_method": {"known_error": "We have no test on bands as narrow as its electrons' and holes', whose masses depend strongly on the functional, and whose real carriers often hop as small polarons."}}, "run_times": {"this_property": ["r²SCAN single point with band energies, 2 runs (12 atoms, 75 k-points): 4 s (bands at 1 k-point) and 9 s (bands at 67 k-points) on 4 vCPUs (AMD EPYC).", "r²SCAN single point with band energies, 3 runs (12 atoms, 75 k-points): from 9 s to 17 s (both of those: bands at 320 k-points) on 16 vCPUs (AMD EPYC), summing to 41 s.", "BoltzTraP2, band interpolation and Boltzmann transport (12 atoms, 7 bands, 328 irreducible k-points): 6 s on 4 vCPUs (Intel Xeon).", "Together these used 12 vCPU-minutes."]}}